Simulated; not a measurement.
{"formula": "Na2Zn(OH)4", "space_group": "P2_1/c", "property": "elastic stiffness", "method": {"name": "r²SCAN, from the stresses under strains of about 1% with the atoms relaxed, at 0 K", "program": "dft", "known_error": "In our tests of r²SCAN on semiconductors and insulators without moments, the bulk modulus was typically 6% from the measured one (167 crystals), and the shear modulus 4%, mostly too high (57)."}, "notes": ["The constants are the independent ones, in Voigt's notation, with x along a and y in the plane of a and b.", "The first three moduli are a polycrystal's, as Hill's means of Reuss's and Voigt's bounds, and they give the sound speeds and the Debye temperature. The hydrostatic bulk modulus is a single crystal's, in the limit of zero pressure. The minimum conductivity is Cahill's estimate of what vibrations alone would carry in the same solid fully disordered, at high temperature, and isn't the crystal's.", "An elastically stable crystal can still have unstable vibrations.", "The remaining notes are on the crystal's structure and ground state.", "The gap in r²SCAN is typically 20 to 30% too narrow, by our tests."], "caution": "The crystal's structure or ground state is in some doubt; see the notes after the results.", "structure": {"cell": {"a": 7.775, "b": 6.411, "c": 10.917, "beta": 129.75}, "sites": [["Na", "4e", 0.0084, 0.0607, 0.2825], ["Na", "4e", 0.4852, 0.75, 0.9932], ["Zn", "4e", 0.1845, 0.246, 0.6319], ["O", "4e", 0.1291, 0.7338, 0.9456], ["O", "4e", 0.182, 0.174, 0.9603], ["O", "4e", 0.3283, 0.0228, 0.2895], ["O", "4e", 0.3259, -0.0076, 0.7593], ["H", "4e", 0.2092, 0.6724, 0.0503], ["H", "4e", 0.1827, 0.0233, 0.973], ["H", "4e", 0.2673, 0.602, 0.7253], ["H", "4e", 0.4526, 0.5283, 0.2628]], "relaxed_in": "r²SCAN", "starting_structure": "a measured one from the Crystallography Open Database"}, "values": {"bulk_modulus_GPa": 34.7, "shear_modulus_GPa": 18.1, "young_modulus_GPa": 46.2, "poisson_ratio": 0.28, "elastically_stable": true, "elastic_constants_GPa": {"C11": 63.6, "C12": 19.3, "C13": 19.0, "C22": 52.5, "C23": 29.7, "C33": 61.0, "C44": 23.7, "C55": 16.5, "C66": 17.6, "C15": 3.1, "C25": 3.3, "C35": -4.2, "C46": -2.1}, "density_g_per_cm3": 2.85, "hydrostatic_bulk_modulus_GPa": 34.6, "bulk_modulus_bounds_GPa": [34.6, 34.8], "shear_modulus_bounds_GPa": [17.3, 18.8], "universal_anisotropy_index": 0.46, "bulk_over_shear_modulus": 1.92, "young_moduli_along_x_y_z_GPa": [54.4, 35.0, 40.6], "linear_compressibilities_along_x_y_z_per_TPa": [10.2, 11.1, 7.67], "longitudinal_sound_speed_km_per_s": 4.54, "transverse_sound_speed_km_per_s": 2.52, "mean_sound_speed_km_per_s": 2.8, "debye_temperature_K": 394, "minimum_lattice_thermal_conductivity_W_per_m_K": 1.2}, "ground_state": {"method": "r²SCAN", "program": "dft", "energy_above_hull_meV_per_atom": 0, "magnetic_order": "none"}, "notes_on_the_results": {"notes": ["The remaining notes are on the crystal's structure and ground state.", "Its volume ends 5% smaller than in the measured structure from which it began, which is beyond the usual error."]}, "run_times": {"this_property": ["r²SCAN relaxation in a fixed cell for the elastic constants, 9 runs (44 atoms, 48 k-points): from 13 s to 33 s (both of those: 5 steps) on 16 vCPUs (AMD EPYC), summing to 3.4 min."]}}